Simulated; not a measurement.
{"formula": "SrNiRhSn2", "space_group": "P4/nmm", "property": "vacancy", "of": {"defect": "Sn vacancy", "site": ["Sn", "2b", 0.75, 0.25, 0.5], "charge": 0}, "method": {"name": "r²SCAN supercell, relaxed in a fixed cell", "program": "dft", "known_error": "In 25 pure metals the vacancy's energy was 0.3 eV from the measured one on average and up to 1.1 eV off; no alloy or metallic compound was checked, and of magnetic compounds only two oxides, whose O vacancies were 0.3 and 0.9 eV too high."}, "notes": ["It is in a supercell of 50 atoms that repeats every 10.0 Å.", "In the compound the chemical potential of Sn is at most its element's, and wherever it is lower, the vacancy costs less by as much.", "An element's sites are numbered in the order in which the structure lists them.", "The values leave out spin–orbit coupling."], "values": {"formation_energy_with_its_atom_put_in_its_element_eV": 2.08, "the_same_with_no_atom_moved_eV": 2.28, "element_as": "grey Sn (space group Fd-3m)", "change_of_net_moment_muB": 0.0}, "structure": {"origin_choice": 2, "cell": {"a": 4.472, "c": 10.631}, "sites": [["Sr", "2c", 0.25, 0.25, 0.2476], ["Ni", "2c", 0.25, 0.25, 0.6248], ["Rh", "2a", 0.75, 0.25, 0], ["Sn", "2b", 0.75, 0.25, 0.5], ["Sn", "2c", 0.25, 0.25, 0.8691]], "relaxed_in": "r²SCAN", "starting_structure": "a calculated one from the Open Quantum Materials Database"}, "ground_state": {"method": "r²SCAN", "program": "dft", "energy_above_hull_meV_per_atom": 0, "magnetic_order": "none"}, "notes_on_the_results": {"notes": ["Of the sites that DFT relaxed, the cheapest is Sn1.", "Relaxing moves the nearest atoms: 4 Ni by 0.13 Å outwards.", "A learned potential (PET-OMat) gave DFT its first guess, and found no other low minimum by pushing the atoms around this vacancy. A further site was relaxed only with that potential, which puts Sn2 higher, though it can misrank them."]}, "run_times": {"this_property": ["The learned potential PET-OMat, relaxations of a supercell with a vacancy (49 atoms, 2 defect positions): 35 s on 16 vCPUs (AMD EPYC).", "r²SCAN relaxation in a fixed cell, 2 runs (18 k-points, 4 steps): 51 s (50 atoms) and 58 s (49 atoms) on 16 vCPUs (AMD EPYC).", "r²SCAN single point, 4 runs (49 atoms): from 97 s (18 k-points, spin-polarised) to 5.2 min (144 k-points) on 16 vCPUs, summing to 10 min.", "r²SCAN single point, 2 runs (10 atoms): 23 s (90 k-points) and 2.0 min (720 k-points) on 4 vCPUs (Intel Xeon).", "Together these used 3.5 vCPU-hours.", "Its runs, timed or not, include those on the perfect crystal, but not any shared ones behind its element's energy."]}}